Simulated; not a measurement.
{"formula": "BiIrO4", "space_group": "C2/c", "property": "a calculation that gave no result", "of": {"calculation": "the phonons' Boltzmann equation", "settings": {"functional": "r2SCAN", "temperature": 300, "grain": 100}}, "method": {"name": "the phonons' Boltzmann equation, for the crystal as relaxed in r²SCAN", "program": "dft"}, "notes": ["The remaining notes are on the crystal's structure and ground state.", "Without a U, r²SCAN can turn an insulating oxide or halide with moments into a metal.", "The magnetic orders were compared without spin–orbit coupling, which is strong on Ir, and can change which is lowest.", "r²SCAN can give a metal moments that are too large, or that the real one lacks, and can choose the wrong order."], "structure": {"cell": {"a": 11.894, "b": 4.845, "c": 5.355, "beta": 106.62}, "sites": [["Bi", "4e", 0, 0.2502, 0.25], ["Ir", "4c", 0.25, 0.25, 0], ["O", "8f", 0.0962, 0.4065, 0.9656], ["O", "8f", 0.1874, 0.05, 0.6735]], "relaxed_in": "r²SCAN", "starting_structure": "a calculated one from the Open Quantum Materials Database"}, "ground_state": {"method": "r²SCAN", "program": "dft", "energy_above_hull_meV_per_atom": 7, "magnetic_order": "antiferromagnetic"}, "notes_on_the_results": {"notes": ["The conductivity isn't settled, since in 2 of the first 2 pairs of displaced supercells the electrons settled with other magnetic moments than the crystal's at rest. The supercells have other k-points and another smearing than the ground state, which can change a metal's moments too.", "The remaining notes are on the crystal's structure and ground state.", "Spin–orbit coupling takes the ground state's density of states at the Fermi level from 0.28 to 0.41 per eV per atom."]}, "run_times": {"this_calculation": ["Drawing of randomly displaced supercells: 2 s on 4 vCPUs (Intel Xeon).", "r²SCAN single point, 4 runs (spin-polarised): from 2.2 min (72 atoms, 3×3×3 k-mesh) to 8.3 min (120 atoms, 24 k-points) on 16 vCPUs (AMD EPYC), summing to 24 min.", "Together these used 6.5 vCPU-hours."]}}